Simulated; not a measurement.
{"material": "amorphous SiO₂/largely crystalline HfO₂ with an oxide layer of 75% Dy and 25% Ba", "family": "dipole layers between amorphous silica and largely crystalline hafnia", "design": {"dopant": "Dy", "codopant": "Ba", "share": 25}, "added_cations_1e14_per_cm2": {"Ba": 1.81, "Dy": 5.44}, "method": "Learned potentials made this structure. NEP89 quenched the two films, and PET-MAD relaxed them, and then, with every mass set to 25 u, melted the middle of the stack at 5000 K, held it at 3200 K for 4.5 ps, cooled it to 1400 K in 9 ps and then to 100 K, and relaxed it. r²SCAN in our DFT code at 500 eV (PAW, Γ point, dipole correction) then relaxed it for up to 12 steps, towards 0.12 eV/Å. Atoms tagged 0 stayed where the potentials put them, and those tagged 2 moved as one body. The undoped stacks' and crystalline oxides' values were calculated beforehand in our DFT code, with the same PAW files. A threshold shift is the vacuum step of a blank, which is the same stack with a layer of HfO₂, less this stack's. The learned potential is poor for open 4f shells, so it melted Y in place of Dy, and only the DFT relaxation tells the two apart. There Dy is trivalent, with its 4f electrons held in the core, so their levels are left out of the gap.", "check_against_measurements": "This method missed its check: for six elements, differences between mean shifts were 0.32 V off, where 0.25 was allowed and predicting no change gives 0.44. That supports a large change's direction, and not its size. The other quantities are unchecked. No measured shift was compared for Ba. Measured with Dy alone, in other stacks: about −0.25 V from a 1 nm cap, of which an unknown share reached the interface (Van Elshocht et al., Journal of Vacuum Science and Technology B 27, 209, 2009).", "limits": "There is no silicon channel, gate metal or fixed charge, and the layer was put at the interface by hand. The potentials have no explicit long-range electrostatics. PET-MAD's energies favour large dipoles more than r²SCAN's do, so it probably exaggerates differences between layers. The slab's free faces can set its gap. The melt's height is fixed by an assumed volume for each oxide, which the added thickness mostly repeats.", "note": "This is one small glass. Its step scatters from glass to glass by 0.6 to 1.2 V, depending on the layer, so only the mean of many is a prediction. A state's shares are as our DFT code divides it among the atoms, and another division would give other shares.", "caution": "Some of these results are doubtful; see the notes after them.", "zero_of_the_shifts": "The blank only adds HfO₂ to HfO₂, which should shift nothing, yet its vacuum step lies 0.26 ± 0.05 V from that of the stack with no layer, for an unknown cause. So the zero of these shifts is unsure by about that much, and those from the blank were mostly more negative than the measured ones.", "threshold_shift_of_all_cells_V": {"mean": -0.667, "standard_error": 0.075, "cells": 128, "mean_from_the_stack_with_no_layer": -0.402}, "r2SCAN": {"vacuum_step_hafnia_less_silica_eV": 0.39, "slab_gap_eV": 3.708, "highest_filled_state_shares": {"O": 0.94, "Si": 0.0, "Hf": 0.01, "Dy": 0.04, "Ba": 0.01}, "lowest_empty_state_shares": {"O": 0.7, "Si": 0.26, "Hf": 0.01, "Dy": 0.02, "Ba": 0.01}, "threshold_shift_V": -2.067, "largest_force_left_eV_per_angstrom": 0.387, "dopants": {"Ba": {"effective_coordination_number": 5.64, "oxygen_bond_angstrom": 2.732, "share_of_its_oxygens_on_Si": 0.58, "share_of_its_oxygens_on_Hf": 0.42}, "Dy": {"effective_coordination_number": 5.7, "oxygen_bond_angstrom": 2.27, "share_of_its_oxygens_on_Si": 0.25, "share_of_its_oxygens_on_Hf": 0.71}}, "Si_O_Si_bridges": 46, "oxygens_on_one_Si": 5, "O_O_bonds": 0}, "structure_from_the_learned_potentials": {"cell_angstrom": [10.5, 10.5, 29.0], "elements": "O O O O Si O O Si Si Si O O Si O O O O Si Si O O O O O Si Si O Si O O O O O Si Si Si O Si Si Si Si O O O O O O Si O O O O O O O O O O Si Si Si O O Si O O Si O O O Si O O O Hf O O Hf O O O Hf O O Hf O Hf Hf O O O O Hf Hf Hf O O O Hf Hf O O O O O O O Hf Hf Hf Hf O O Hf Hf O O O O Hf O O Hf Hf O Hf O Hf O O O Hf O O O O O O Hf O O O O O O Dy O Dy Ba O Dy Ba O O Dy O O O O O Dy Dy O", "tags": "0100101111100111011011101001101010000000011100100110101000010000011011102121121212222122211211122112222222111111122211111211211212121212222212111111111111111111111", "positions_angstrom": [[6.782, 2.084, 7.492], [8.44, 8.64, 10.834], [2.41, 1.189, 8.289], [6.141, 0.869, 5.252], [2.043, 5.066, 12.175], [6.708, 7.78, 6.52], [5.637, 7.429, 12.118], [10.247, 0.879, 11.523], [0.088, 5.26, 9.822], [5.91, 8.722, 13.199], [3.209, 3.909, 12.337], [4.824, 8.987, 5.373], [7.979, 6.825, 6.939], [5.189, 2.174, 11.99], [4.705, 6.175, 9.862], [1.548, 5.291, 10.616], [10.348, 5.186, 8.174], [2.359, 0.442, 9.723], [8.51, 7.336, 9.882], [9.706, 1.882, 7.894], [1.241, 0.834, 10.855], [7.677, 9.806, 18.207], [9.933, 6.669, 10.261], [5.014, 4.557, 7.689], [5.171, 0.747, 11.18], [10.426, 5.354, 6.558], [1.465, 5.712, 6.107], [9.85, 3.797, 12.286], [2.109, 9.364, 9.362], [2.702, 5.34, 8.384], [9.823, 4.067, 10.656], [10.083, 3.88, 6.002], [10.016, 10.012, 12.385], [9.359, 0.531, 8.729], [7.016, 2.098, 5.879], [4.957, 0.007, 5.98], [5.346, 5.989, 5.43], [6.513, 0.741, 8.349], [1.21, 9.049, 8.012], [5.143, 7.518, 6.04], [9.977, 2.309, 6.348], [7.275, 6.362, 10.308], [7.434, 9.49, 13.12], [0.756, 4.399, 12.935], [9.336, 6.486, 6.063], [7.905, 10.429, 8.368], [3.678, 0.585, 10.567], [2.366, 6.455, 7.257], [0.948, 1.643, 6.013], [5.3, 9.964, 12.104], [6.129, 0.964, 9.897], [7.331, 5.355, 7.128], [9.249, 7.585, 13.281], [8.602, 1.874, 5.539], [4.17, 3.606, 9.97], [1.222, 7.476, 7.803], [6.362, 3.542, 5.479], [3.753, 7.246, 6.903], [2.174, 0.802, 6.693], [5.839, 6.247, 11.039], [5.979, 4.816, 6.409], [10.334, 9.829, 8.288], [5.356, 10.391, 7.578], [4.13, 4.898, 9.005], [1.809, 9.721, 6.665], [2.649, 6.382, 12.863], [4.595, 3.608, 11.555], [3.577, 0.885, 5.873], [9.258, 0.948, 10.274], [5.672, 4.809, 11.82], [8.779, 8.855, 12.448], [8.545, 7.534, 8.258], [7.684, 5.606, 21.921], [5.876, 5.002, 15.114], [2.433, 6.725, 22.218], [2.507, 7.174, 15.926], [4.435, 8.845, 14.08], [9.435, 1.474, 22.219], [0.832, 9.698, 18.05], [7.682, 8.132, 21.729], [9.454, 4.301, 19.724], [4.183, 4.142, 23.318], [4.174, 2.885, 21.735], [5.933, 8.098, 23.681], [2.432, 1.477, 22.219], [7.649, 4.616, 17.978], [5.935, 6.724, 22.213], [4.182, 9.391, 23.316], [2.436, 5.291, 23.748], [9.456, 1.744, 19.966], [0.6, 7.095, 18.011], [0.68, 8.132, 21.732], [7.661, 8.39, 19.671], [2.396, 0.475, 18.581], [4.213, 3.151, 19.617], [5.936, 5.29, 23.742], [0.681, 2.883, 21.737], [9.498, 9.501, 19.786], [5.978, 0.511, 18.314], [5.934, 1.474, 22.218], [9.434, 2.847, 23.69], [2.43, 8.099, 23.687], [5.933, 0.038, 23.744], [2.434, 0.04, 23.746], [4.182, 0.36, 21.926], [7.682, 2.882, 21.734], [5.986, 4.283, 19.974], [9.404, 5.783, 18.108], [7.739, 3.138, 19.567], [0.65, 3.214, 19.456], [4.085, 8.259, 19.56], [7.438, 7.232, 18.015], [4.183, 1.716, 18.104], [0.683, 9.387, 23.316], [7.684, 9.387, 23.315], [9.434, 0.037, 23.746], [9.146, 6.672, 16.124], [2.419, 7.008, 20.036], [5.735, 9.5, 19.649], [9.48, 0.358, 18.257], [9.351, 6.975, 19.951], [7.684, 0.357, 21.928], [3.87, 10.09, 15.655], [5.993, 5.728, 18.533], [9.432, 8.095, 23.684], [0.726, 8.296, 19.643], [5.945, 7.01, 20.138], [7.685, 4.14, 23.314], [5.948, 1.744, 20.05], [9.432, 5.29, 23.744], [2.444, 4.187, 19.455], [0.684, 4.139, 23.321], [2.446, 1.765, 20.116], [5.932, 2.85, 23.686], [4.393, 6.952, 18.051], [0.684, 0.356, 21.926], [0.685, 5.604, 21.928], [2.432, 2.849, 23.691], [9.435, 6.723, 22.214], [4.175, 8.134, 21.732], [7.642, 1.776, 18.03], [4.182, 5.608, 21.927], [1.947, 9.822, 15.039], [9.419, 9.937, 16.34], [3.696, 9.669, 17.682], [2.471, 5.673, 17.658], [10.084, 2.159, 12.487], [7.909, 5.937, 14.438], [1.291, 2.617, 15.303], [0.433, 4.464, 17.666], [4.075, 6.357, 14.701], [2.231, 8.914, 12.554], [8.663, 4.335, 13.165], [3.078, 4.473, 15.656], [0.638, 8.388, 16.144], [3.686, 1.505, 15.304], [2.46, 9.538, 19.97], [5.889, 10.314, 16.324], [0.766, 1.726, 17.974], [6.491, 7.69, 14.51], [4.826, 3.305, 16.004], [7.587, 8.796, 16.217], [4.588, 4.344, 17.904]]}, "structure_after_r2SCAN": {"cell_angstrom": [10.5, 10.5, 29.0], "elements": "O O O O Si O O Si Si Si O O Si O O O O Si Si O O O O O Si Si O Si O O O O O Si Si Si O Si Si Si Si O O O O O O Si O O O O O O O O O O Si Si Si O O Si O O Si O O O Si O O O Hf O O Hf O O O Hf O O Hf O Hf Hf O O O O Hf Hf Hf O O O Hf Hf O O O O O O O Hf Hf Hf Hf O O Hf Hf O O O O Hf O O Hf Hf O Hf O Hf O O O Hf O O O O O O Hf O O O O O O Dy O Dy Ba O Dy Ba O O Dy O O O O O Dy Dy O", "tags": "0100101111100111011011101001101010000000011100100110101000010000011011102121121212222122211211122112222222111111122211111211211212121212222212111111111111111111111", "positions_angstrom": [[6.782, 2.084, 7.492], [8.498, 8.586, 10.877], [2.41, 1.189, 8.289], [6.141, 0.869, 5.252], [2.011, 4.985, 12.118], [6.708, 7.78, 6.52], [5.675, 7.637, 11.671], [10.263, 0.989, 11.459], [0.084, 5.237, 9.798], [5.876, 8.646, 12.964], [3.089, 3.749, 12.266], [4.824, 8.987, 5.373], [7.979, 6.825, 6.939], [5.217, 2.246, 11.967], [4.772, 6.184, 9.738], [1.544, 5.156, 10.539], [10.348, 5.186, 8.174], [2.398, 0.45, 9.734], [8.554, 7.303, 9.89], [9.706, 1.882, 7.894], [1.245, 0.927, 10.776], [7.48, 9.735, 17.654], [10.018, 6.694, 10.23], [5.014, 4.557, 7.689], [5.211, 0.811, 11.18], [10.426, 5.354, 6.558], [1.465, 5.712, 6.107], [9.746, 3.868, 12.207], [2.111, 9.373, 9.358], [2.702, 5.34, 8.384], [9.708, 4.106, 10.585], [10.083, 3.88, 6.002], [9.989, 10.165, 12.318], [9.359, 0.531, 8.729], [7.016, 2.098, 5.879], [4.957, 0.007, 5.98], [5.346, 5.989, 5.43], [6.513, 0.741, 8.349], [1.21, 9.049, 8.012], [5.143, 7.518, 6.04], [9.977, 2.309, 6.348], [7.373, 6.243, 10.291], [7.529, 9.236, 13.232], [0.621, 4.53, 12.852], [9.336, 6.486, 6.063], [7.905, 10.429, 8.368], [3.71, 0.51, 10.615], [2.366, 6.455, 7.257], [0.948, 1.643, 6.013], [5.621, 10.131, 12.124], [6.103, 1.055, 9.856], [7.331, 5.355, 7.128], [9.792, 7.805, 13.257], [8.602, 1.874, 5.539], [4.174, 3.616, 9.96], [1.222, 7.476, 7.803], [6.362, 3.542, 5.479], [3.753, 7.246, 6.903], [2.174, 0.802, 6.693], [5.875, 6.254, 10.924], [5.979, 4.816, 6.409], [10.334, 9.829, 8.288], [5.356, 10.391, 7.578], [4.13, 4.898, 9.005], [1.809, 9.721, 6.665], [2.763, 6.271, 12.659], [4.536, 3.637, 11.553], [3.577, 0.885, 5.873], [9.238, 1.02, 10.242], [5.544, 4.913, 11.847], [8.932, 8.887, 12.465], [8.545, 7.534, 8.258], [7.497, 5.427, 21.291], [5.714, 4.988, 15.416], [2.245, 6.546, 21.587], [2.168, 7.069, 15.461], [4.327, 8.735, 13.69], [9.247, 1.295, 21.588], [0.646, 9.567, 17.475], [7.495, 7.954, 21.098], [9.287, 4.13, 19.191], [3.995, 3.963, 22.687], [3.987, 2.706, 21.104], [5.746, 7.919, 23.05], [2.245, 1.298, 21.589], [7.568, 4.495, 17.35], [5.747, 6.545, 21.582], [3.994, 9.212, 22.685], [2.248, 5.112, 23.117], [9.266, 1.566, 19.362], [0.398, 6.961, 17.489], [0.492, 7.953, 21.101], [7.45, 8.22, 19.031], [2.204, 0.306, 17.982], [4.011, 3.042, 19.058], [5.748, 5.111, 23.111], [0.493, 2.704, 21.106], [9.305, 9.312, 19.169], [5.77, 0.397, 17.756], [5.746, 1.295, 21.587], [9.246, 2.668, 23.059], [2.243, 7.92, 23.057], [5.745, -0.141, 23.114], [2.246, -0.139, 23.115], [3.995, 0.18, 21.295], [7.495, 2.703, 21.103], [5.843, 4.126, 19.251], [9.294, 5.615, 17.625], [7.557, 3.014, 18.955], [0.472, 3.027, 18.922], [3.954, 8.088, 18.888], [7.242, 7.158, 17.308], [3.998, 1.689, 17.455], [0.495, 9.208, 22.686], [7.496, 9.208, 22.684], [9.246, -0.142, 23.115], [9.135, 6.432, 15.664], [2.307, 6.831, 19.338], [5.564, 9.341, 19.063], [9.318, 0.219, 17.691], [9.125, 6.803, 19.372], [7.496, 0.178, 21.297], [3.69, 10.087, 15.108], [5.819, 5.562, 17.726], [9.245, 7.916, 23.053], [0.557, 8.188, 19.048], [5.726, 6.811, 19.427], [7.497, 3.961, 22.684], [5.721, 1.587, 19.447], [9.245, 5.11, 23.113], [2.204, 4.04, 19.027], [0.496, 3.96, 22.69], [2.263, 1.583, 19.494], [5.745, 2.671, 23.055], [4.268, 6.905, 17.206], [0.496, 0.177, 21.296], [0.498, 5.425, 21.297], [2.244, 2.67, 23.06], [9.248, 6.544, 21.584], [3.987, 7.955, 21.101], [7.404, 1.692, 17.419], [3.995, 5.429, 21.296], [1.793, 9.714, 14.607], [9.239, 9.904, 15.777], [3.645, 9.633, 17.137], [2.224, 5.562, 17.261], [10.094, 2.258, 12.422], [7.58, 5.596, 14.51], [1.01, 2.589, 14.964], [0.303, 4.29, 17.144], [3.969, 6.392, 14.662], [1.911, 8.615, 12.32], [8.487, 4.283, 13.044], [2.892, 4.413, 15.222], [0.323, 8.166, 15.528], [3.423, 1.464, 14.702], [2.314, 9.361, 19.35], [5.737, 10.32, 15.705], [0.589, 1.581, 17.395], [6.292, 7.399, 14.139], [4.489, 3.125, 15.664], [7.385, 8.861, 15.637], [4.196, 4.312, 17.472]]}, "notes_on_the_results": {"known_limit": "Where our DFT code holds a lanthanide's 4f shell in the core, it uses pslibrary's PAW files with an added f projector. That projector was set by agreement with VASP, so a repeat in VASP isn't wholly independent. "}, "run_times": ["melt and quench of 2 cells with the learned potential PET-MAD, 64 runs (163 atoms): 2,041 to 4,757 s each on 4 vCPUs (AMD EPYC, Intel Xeon).", "r²SCAN relaxation in our DFT code, 128 runs (163 atoms): 119 to 1,450 s each on 16 vCPUs (AMD EPYC, Intel Xeon).", "HSE06 single point in our DFT code, 4 runs (163 atoms): 458 to 1,595 s each on 16 vCPUs (AMD EPYC, Intel Xeon)."]}